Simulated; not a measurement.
{"material": "amorphous B₄₆N₄₆H₈ at 2.975 g/cm³", "nominal_atomic_percent": {"B": 46.0, "H": 8.0, "N": 46.0}, "how_its_cells_were_made": "Learned potentials (NEPs) cooled 6 melts of about 106 atoms (starting temperature 4000 K) at 140 to 560 K/ps, at the stated density. Of several coolings of each, the amorphous one of lowest energy was annealed by the learned potential PET-MAD. The amorphous ones were 3 from NEP89. VASP, in r²SCAN+rVV10 without spin, then relaxed each glass's atoms at 0 K. Springs hindered gas molecules from forming while it was hot. The density is an input. So fast a quench leaves far more dangling bonds than a real film has, and the composition may really crystallise or unmix.", "cell": "Number 2 of 3. One cell's values scatter about the glass's.", "atoms_in_the_cell": {"B": 48, "H": 9, "N": 49}, "structure": {"method": "A learned potential's quench, last relaxed in r²SCAN+rVV10 by our DFT code.", "cubic_cell_side_angstrom": 8.784, "positions_angstrom": {"B": [[0.74, 6.25, 5.76], [7.29, 4.03, 0.34], [3.45, 3.83, 7.36], [2.67, 0.67, 3.58], [4.57, 8.22, 6.73], [4.43, 2.5, 5.5], [3.92, 6.28, 8.33], [3.32, 1.77, 1.46], [1.27, 2.36, 2.33], [3.3, 3.21, 3.36], [0.34, 0.92, 7.78], [8.31, 1.3, 5.43], [5.23, 8.36, 0.05], [1.27, 2.82, 6.86], [6.17, 0.32, 4.72], [8.14, 7.49, 4.47], [6.49, 6.35, 7.78], [3.65, 5.48, 2.4], [7.13, 2.31, 7.38], [5.86, 6.76, 5.25], [4.59, 4.01, 0.74], [7.53, 2.15, 2.83], [7.29, 4.77, 6.58], [2.86, 8.08, 1.4], [7.01, 8.54, 6.9], [3.29, 6.6, 5.43], [0.16, 3.48, 0.47], [0.84, 2.41, 4.24], [4.42, 7.5, 3.31], [0.0, 0.21, 3.23], [7.57, 5.26, 4.12], [8.36, 6.55, 2.23], [1.93, 0.72, 5.99], [6.74, 3.03, 4.93], [5.82, 6.24, 1.36], [4.43, 1.78, 7.96], [2.09, 7.46, 7.6], [8.06, 1.43, 1.04], [1.64, 6.06, 0.99], [5.72, 3.91, 2.59], [6.49, 8.56, 2.19], [8.01, 7.73, 0.37], [5.77, 1.85, 0.99], [1.1, 4.77, 2.99], [1.82, 6.99, 3.46], [5.13, 1.5, 3.33], [0.06, 5.73, 8.48], [1.61, 4.95, 7.67]], "H": [[3.5, 8.46, 5.12], [0.81, 0.23, 0.81], [2.58, 0.61, 8.67], [0.18, 4.22, 5.44], [5.24, 5.18, 6.59], [3.08, 4.0, 5.22], [0.05, 7.3, 5.64], [2.21, 2.57, 1.4], [5.53, 4.73, 4.47]], "N": [[1.52, 0.07, 7.18], [6.33, 4.27, 4.03], [5.74, 0.35, 1.05], [1.65, 3.45, 3.39], [0.23, 6.67, 0.85], [6.07, 4.6, 1.25], [3.64, 1.74, 2.93], [4.45, 6.76, 4.64], [4.63, 6.48, 2.24], [6.05, 2.41, 2.43], [0.35, 7.52, 3.24], [7.87, 0.16, 4.61], [5.6, 1.83, 4.81], [7.75, 1.04, 6.84], [5.5, 8.73, 3.39], [6.92, 3.33, 6.41], [5.29, 6.81, 8.73], [1.11, 6.27, 7.26], [0.66, 2.44, 8.03], [7.5, 5.17, 8.07], [3.76, 3.45, 4.72], [8.03, 2.47, 4.26], [2.14, 3.99, 6.77], [3.95, 4.75, 8.37], [7.02, 6.63, 4.34], [1.97, 6.45, 4.89], [8.44, 5.08, 5.53], [4.6, 0.37, 7.79], [2.65, 7.0, 0.32], [7.04, 7.21, 1.68], [8.54, 5.2, 2.95], [6.91, 2.37, 0.07], [5.86, 8.22, 5.94], [7.69, 0.74, 2.35], [3.52, 7.08, 6.88], [6.05, 5.77, 6.42], [2.12, 5.74, 2.44], [1.17, 4.71, 0.22], [7.35, 7.56, 7.8], [2.91, 8.04, 2.94], [1.22, 1.18, 3.29], [2.96, 0.53, 5.06], [8.71, 0.33, 0.3], [2.76, 0.57, 0.88], [4.1, 4.11, 2.36], [4.18, 2.65, 6.92], [0.01, 2.57, 1.66], [1.04, 1.91, 5.66], [4.4, 2.42, 0.55]]}}, "density": {"method": "It's an input.", "g_per_cm3": 2.98}, "pressure": {"method": "The static pressure at that density, in r²SCAN+rVV10 by our DFT code.", "known_error": "It was within 1.5 GPa of VASP's in 19 films. It depends on the quench, and isn't a prediction of a deposited film's stress.", "gpa": 5.1}, "thermal_conductivity": {"method": "Calculated by the harmonic theory of Allen and Feldman, in r²SCAN+rVV10 without spin, by our plane-wave PAW DFT code. That relaxed the cell's atoms again at its volume, to 0.003 eV/Å, and found its force constants by perturbation theory, at 500 eV and the k-point (¼, ¼, ¼). They were interpolated to 4×4×4 wavevectors, with the long-ranged forces of the Born charges. A mode's diffusivity sums its couplings to the others by the heat flux, and we gave that sum's delta function a Gaussian's standard deviation of 2.5 meV, which is four spacings of the lower half of the modes. The modes have Bose–Einstein statistics, and the structure is frozen at every temperature. Anharmonicity, the long free paths of sound waves, any electrons' heat and a film's interfaces are left out.", "known_error": "It failed its check, and can read far too low. For 17 films of silicon nitride, silicon and carbon at room temperature, it gave a median 0.7 of the measured value, and 0.4 to 1.0 for eight in ten. It told them apart no better than one constant does. Hydrogenated silicon came out at a third of the measured value, and a bulk diamond-like carbon at under a tenth. Three carbon films read 0.8 to 1.5 at room temperature, and 0.4 to 0.9 at 100 K.", "cautions": ["Some of these results are doubtful; see the notes after them."], "at_300_k_w_per_m_k": 2.16, "along_x_y_and_z_at_300_k_w_per_m_k": [1.91, 2.24, 2.33], "by_temperature_w_per_m_k": {"100 K": 0.502, "150 K": 0.944, "200 K": 1.39, "250 K": 1.81, "300 K": 2.16, "400 K": 2.7, "500 K": 3.06, "600 K": 3.3}, "notes_on_the_results": {"cautions": ["In this cell, halving or doubling the Gaussian changes the value at 300 K by 15%.", "In this cell, halving or doubling the Gaussian changes the value at 100 K by 45%."]}}, "dielectric_response": {"method": "Perturbation theory in r²SCAN+rVV10 by our DFT code, on a shifted 2×2×2 mesh, with the ions' part from the harmonic modes at Γ. One soft mode can dominate that part in a cell.", "known_error": "These weren't checked against measurements, and defect levels in a quenched cell's gap can inflate them. In 16 cells the electronic constant was a median 7% above that of a method in VASP, and the static one 11%.", "electronic_dielectric_constant": 4.68, "static_dielectric_constant": 8.0, "mean_born_charges_e": {"B": 2.08, "H": 0.21, "N": -2.07}}, "notes_on_the_results": {"remarks": ["3 of the 6 melts ended with crystallites or stacked layers, and are left out."]}, "run_times": ["r²SCAN+rVV10 relaxation, perturbation theory with a field and Allen–Feldman sums in our DFT code (106 atoms): 333 s on 16 vCPUs (AMD EPYC)."]}